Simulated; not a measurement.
{"formula": "LaU2O6", "space_group": "P2_1", "property": "refractive index and optical absorption", "method": {"name": "r²SCAN+U by independent particles, moved to HSE06's gap, without excitons, local fields, phonons or spin–orbit coupling", "program": "dft", "known_error": "We have no test on magnets, and in our tests on 54 other crystals with direct gaps over 1.2 eV, it missed the refractive index measured below the gap by 3% on average."}, "notes": ["Spin–orbit coupling, which is left out, splits a partly filled f shell, and may change the gap and this spectrum markedly.", "The onsets share the error of HSE06's gap. We have no test on such magnets, and in our tests on four magnetic dioxides of actinides HSE06 missed the measured gap by 0.3 eV on average.", "Coordinates of k are in the reciprocal axes of the conventional cell.", "The remaining notes are on the crystal's structure and ground state.", "The ground state's moments on uranium are the spins alone, without the orbital moments that spin–orbit coupling brings. The real moments on uranium, and their order, may be quite different, or they may vanish.", "The ground state's two gaps alone don't show whether spin–orbit coupling has inverted the bands.", "In our tests on UO₂, CeO₂ and CeF₃, the gap in r²SCAN+U was about 1 to 3 eV too narrow (against the measured gaps in Chen and Kaltsoyannis, J. Phys. Chem. C 126, 11426, 2022; Lukens et al., Chemical Science, 2023; and Itoh et al., Journal of Luminescence, 2009).", "With spin–orbit coupling a gap in r²SCAN+U is usually too narrow, unless the bands are inverted, so it needn't be nearer the real one than the gap without.", "r²SCAN+U can choose the wrong magnetic order, or give one to a crystal that really has none.", "With a U, an order of the f orbitals can distort a crystal far more than it really does."], "caution": "The crystal's structure or ground state is in some doubt; see the notes after the results.", "values": {"refractive_index_at_long_wavelengths": 2.3, "electronic_permittivity": 5.28, "refractive_index_at_589_nm": 2.79, "refractive_index_at_589_nm_by_polarisation": {"along b": 2.55, "at 8° from c": 2.63, "nearly perpendicular to the bc plane": 3.16}, "birefringence_at_long_wavelengths": 0.181, "birefringence_at_589_nm": 0.617, "abbe_number": null, "onset_of_direct_absorption_at_1_per_μm_eV": 1.82, "onset_above_band_gap_eV": 0.07, "onset_of_direct_absorption_at_10_per_μm_eV": 2.12, "direct_absorption_at_589_nm_per_μm": 8.2, "efficiency_of_an_ideal_solar_cell_0.5_μm_thick_by_direct_absorption_percent": 25.0}, "structure": {"cell": {"a": 6.749, "b": 4.007, "c": 9.313, "beta": 90.46}, "sites": [["La", "2a", 0.2491, 0, 0.4998], ["U", "2a", 0.0839, 0.5092, 0.8367], ["U", "2a", 0.414, 0.4979, 0.1636], ["O", "2a", 0.0839, 0.4941, 0.6029], ["O", "2a", 0.0866, 0.513, 0.086], ["O", "2a", 0.2641, 0.0102, 0.2244], ["O", "2a", 0.266, 0.9839, 0.7754], ["O", "2a", 0.4105, 0.5049, 0.3928], ["O", "2a", 0.4168, 0.4851, 0.9315]], "relaxed_in": "r²SCAN+U (U = 1 eV on uranium)", "starting_structure": "a calculated one from the Alexandria database"}, "ground_state": {"method": "r²SCAN+U", "program": "dft", "energy_above_hull_meV_per_atom": 10, "magnetic_order": "ferromagnetic", "kind_of_order_is_decided_in_this_method": false}, "notes_on_the_results": {"notes": ["Every transition is moved up by 1.12 eV, which makes the least direct gap 1.82 eV, as in HSE06. The band gap in HSE06 is 1.76 eV, and without phonons nothing is absorbed between the two.", "The transition across r²SCAN+U's least direct gap, at the zone-boundary point k = (0.5, 0, 0), is weak: its Kane energy 2|p|²/m is 0.06 eV, as a mean over polarisations. That is summed over the 2 transitions within about 0.03 eV of the lowest. No transition at that point up to 3.0 eV higher has a mean Kane energy of 1 eV.", "Some polarisation reaches 1 per μm at 1.82 eV, and at 1.95 eV all of them do, a spread of 0.12 eV. The first polarisation lies at 3° from a and the last at 6° from c, 81° apart.", "Up to 9 eV, the mean ε₂, smoothed by 0.1 eV, has peaks of 3.3 at 2.2 eV and 3.6 at 5.6 eV.", "Light of 589 nm lies above the direct gap, so the index there is the real part of a complex one, which we haven't tested and which can change fast with the wavelength. The mean index doesn't rise from 656 nm to 486, where it is 2.65 and 2.13, so it has no Abbe number.", "Sunlight (AM1.5G) offers 20.8 mA/cm² above the band gap of 1.76 eV, of which a film 500 nm thick on a mirror, with no reflection at its front, absorbs 18.7 by direct transitions. With only the radiative loss of a perfect absorber with that gap, a film's efficiency would be 25.0%. That is as uncertain as the absorption near the edge.", "The shift exceeds the gap that it corrects, so the strength of the absorption near the edge is uncertain. Where that absorption is strong, the index is uncertain too, even at long wavelengths. In a magnet one shift for all transitions is crude, and those within an ion's own shell, which colour many such crystals, are missing. With uranium, spin–orbit coupling could lower the edge by anything from almost nothing to about 1.2 eV, and no value from this spectrum is corrected for that. If p, d or f levels of uranium form a band edge, spin–orbit coupling mixes them, which can brighten a weak or forbidden transition, though not one that parity forbids, and can shrink the spread between polarisations. r²SCAN+U misplaces the f levels of La and uranium, so the transitions from or to them are unreliable.", "The remaining notes are on the crystal's structure and ground state.", "The crystal's relaxation began in space group P-3m1 with 9 atoms in the primitive cell, and didn't keep that symmetry.", "The magnetic order is undecided, since an order that lay near or below parallel spins in rougher runs has no final run on this structure."]}, "run_times": {"this_property": ["HSE06 single point with band energies, 2 runs (18 atoms, 45 k-points, bands at 9 k-points, spin-polarised): 13 to 24 min each on 16 vCPUs (Intel Xeon).", "PBEsol+U single point, 2 runs (18 atoms, 12 k-points, spin-polarised): 51 s to 2.3 min each on 4 vCPUs (Intel Xeon).", "PBEsol+U search for the lowest filling of the orbitals (18 atoms, 12 k-points, spin-polarised, light settings): 4.1 min on 4 vCPUs (Intel Xeon).", "r²SCAN+U single point with independent-particle optics, 2 runs (18 atoms, 360 k-points, spin-polarised): 10 min (1 k-point for the optics, 96 empty bands) and 33 min (127 empty bands, k·p interpolation between the k-points) on 16 vCPUs (Intel Xeon).", "Together these used 22 vCPU-hours."]}}